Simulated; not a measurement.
{"formula": "Pb4FeSb6S14", "space_group": "P2_1/c", "property": "the elastic constants, and the bulk, shear and Young's moduli", "method": {"name": "small strains, starting from the crystal as relaxed in optB86b-vdW", "program": "VASP 6.6.1", "run_in": "optB86b-vdW", "as_run": ["VASP strained the relaxed crystal, in optB86b-vdW."], "in_general": "The cell is strained slightly along each independent direction, its atoms are relaxed, and the elastic constants are read from the stresses, in the ground state's own method and magnetic order. The moduli are Hill's means for a dense polycrystal at 0 K. They say how a perfect crystal gives at first, and nothing of when it yields or breaks. Our DFT code, VASP or ABINIT gives the forces and stresses, and our own scripts fit the constants to them. Outside our DFT code they also relax the atoms, and they correct VASP's stress for its cutoff."}, "notes": ["VASP strained the relaxed crystal, in optB86b-vdW."], "caution": "Some of these results are doubtful; see the notes after them.", "structure": {"cell": {"a": 3.887, "b": 19.174, "c": 15.633, "beta": 90.51}, "sites": [["Pb", "4e", 0.0093, 0.1359, 0.1741], ["Pb", "4e", 0.0133, 0.2403, 0.4241], ["Fe", "2a", 0, 0, 0], ["Sb", "4e", 0.4722, 0.6598, 0.8678], ["Sb", "4e", 0.4566, 0.549, 0.1069], ["Sb", "4e", 0.4753, 0.071, 0.8195], ["S", "4e", 0.0046, 0.6008, 0.5729], ["S", "4e", 0.0035, 0.0051, 0.2772], ["S", "4e", 0.014, 0.1018, 0.4989], ["S", "4e", 0.0219, 0.2053, 0.7262], ["S", "4e", 0.4846, 0.7278, 0.4469], ["S", "4e", 0.488, 0.6599, 0.1886], ["S", "4e", 0.4985, 0.5336, 0.4173]], "relaxed_in": "optB86b-vdW", "starting_structure": "a measured one from the Crystallography Open Database"}, "values": {"bulk_modulus_in_GPa": null, "shear_modulus_in_GPa": null, "Young's_modulus_in_GPa": null}, "notes_on_the_results": {"notes": ["Stiffness: a strain of about 1% moves atoms by up to 0.36 Å, too far for the stresses to be taken as linear in it, so there are no reliable elastic constants. The crystal is very soft along that motion, or unstable. Atoms of the site Sb2 move furthest, one of them roughly along a, under the strain ε₅ = +1.5%, ε₆ = −1.5% (x along a and y in the plane of a and b).", "A linear fit to the stresses all the same gives, in GPa, C₁₁ = 84.9, C₁₂ = 24.3, C₁₃ = 34.3, C₂₂ = 55.8, C₂₃ = 24.7, C₃₃ = 66.0, C₄₄ = 23.5, C₅₅ = 15.3, C₆₆ = 13.6, C₁₅ = 8.4, C₂₅ = −1.0, C₃₅ = −0.9, C₄₆ = −0.7 (atoms relaxed under strains of about 1%, x along a and y in the plane of a and b). Hill's mean of those gives a bulk modulus of 40.5 GPa and a shear modulus of 17.9 GPa. These numbers may be far off, and don't count as results."]}, "run_times": {"this_calculation": ["The learned potential PET-OMat, finite-difference Hessian to precondition DFT's relaxation, 8 runs (50 atoms): 15 to 25 s each on 4 vCPUs (Intel Xeon), summing to 2.5 min.", "VASP, optB86b-vdW relaxation in a fixed cell for the elastic constants, 8 runs (50 atoms, 108 k-points): from 3.1 h (3 steps) to 15 h (13 steps) on 32 vCPUs, summing to 64 h.", "Together these used 2063 vCPU-hours."]}}